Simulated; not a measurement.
{"formula": "BaY4Si3O13", "space_group": "P6_3", "property": "band gap", "method": {"name": "HSE06, without phonons or spin–orbit coupling, but for the values that name the coupling", "program": "dft"}, "values": {"band_gap_eV": 6.24, "gap_type": "direct", "valence_top_at": "Γ", "conduction_bottom_at": "Γ", "least_direct_gap_eV": 6.24, "band_gap_with_spin_orbit_eV": 6.24}, "structure": {"cell": {"a": 9.41, "c": 7.017}, "sites": [["Ba", "2b", "1/3", "2/3", -0.0034], ["Y", "2b", "1/3", "2/3", 0.4982], ["Y", "6c", 0.005, 0.7709, 0.2453], ["Si", "6c", 0.0213, 0.6349, 0.7493], ["O", "2a", 0, 0, 0.2672], ["O", "6c", 0.1009, 0.7571, 0.9317], ["O", "6c", 0.0699, 0.7604, 0.5691], ["O", "6c", 0.1068, 0.5229, 0.7112], ["O", "6c", 0.1756, 0.4708, 0.2818]], "relaxed_in": "r²SCAN", "starting_structure": "a guess, made by putting other elements into a known structure and scaling its cell"}, "ground_state": {"method": "r²SCAN", "program": "dft", "energy_above_hull_meV_per_atom": 23, "band_gap_eV": 5.19, "magnetic_order": "none"}, "notes_on_the_results": {"notes": ["The valence bands are as high at K, to within 0.01 eV.", "Spin–orbit coupling doesn't change the gap in r²SCAN on this structure, and so is taken not to change HSE06's."], "on_the_method": {"known_error": "In our tests on 19 crystals other than halides to which it gave over 6 eV, HSE06 missed the measured gap, mostly an edge of absorption, by 0.65 eV on average, and was usually too narrow."}}, "run_times": {"this_property": ["HSE06 single point with band energies (42 atoms, 12 k-points, bands at 4 k-points): 52 s on 16 vCPUs (AMD EPYC).", "r²SCAN+SOC single point with band energies (42 atoms, 36 k-points, with a search for the band edges over many further k-points): 2.6 min on 16 vCPUs (AMD EPYC).", "Together these used 55 vCPU-minutes.", "Of these, the runs added for a study of the band edges with spin–orbit coupling (methods run: r²SCAN+SOC) used 41 vCPU-minutes.", "A calculation may also rest on runs that weren't added for it."]}}